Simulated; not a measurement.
{"formula": "La3SbS2", "space_group": "Immm", "property": "relaxed structure and formation energy", "method": {"name": "r²SCAN+rVV10", "program": "dft"}, "notes": ["A learned potential took the relaxation's first steps, and DFT finished it. No distortion of lower symmetry was looked for, except any that an order of spins or orbitals brings, so the crystal may be unstable against one.", "The values with spin–orbit coupling rest on a further run, with no atom moved. All the others leave it out.", "The hull is built from a list of measured and predicted phases of these elements, in the same method. Most of those were relaxed by a learned potential and then loosely by DFT, which in a few left the potential's cell as it was.", "The states at the Fermi level are averaged over about 0.1 eV.", "A label such as La1 counts that element's sites, in the structure's order.", "The formation energy is relative to double hcp La, rhombohedral Sb and orthorhombic S₈.", "Our list of phases has no other structure of this formula, so none was compared."], "structure": {"cell": {"a": 4.31, "b": 6.15, "c": 12.871}, "sites": [["La", "2a", 0, 0, 0], ["La", "4i", 0, 0, 0.3202], ["Sb", "2d", 0.5, 0, 0.5], ["S", "4j", 0.5, 0, 0.1633]], "relaxed_in": "r²SCAN+rVV10", "before_relaxation": {"source": "a calculated one from the Alexandria database", "space_group": "Immm", "cell": {"a": 4.312, "b": 6.159, "c": 12.945}, "sites": [["La", "2a", 0, 0, 0], ["La", "4i", 0, 0, 0.3202], ["Sb", "2d", 0.5, 0, 0.5], ["S", "4j", 0.5, 0, 0.1636]]}}, "values": {"formation_energy_eV_per_atom": -2.094, "energy_above_hull_meV_per_atom": 57, "cohesive_energy_eV_per_atom": 5.7, "band_gap_eV": 0.0, "states_at_fermi_level_per_eV_per_atom": 0.47, "unenhanced_sommerfeld_coefficient_mJ_per_K2_per_mol_of_atoms": 1.11, "density_g_per_cm3": 5.87, "volume_Å3_per_atom": 28.43, "magnetic_order": "none", "formation_energy_with_spin_orbit_eV_per_atom": -2.095, "band_gap_with_spin_orbit_eV": 0.0, "states_at_fermi_level_with_spin_orbit_per_eV_per_atom": 0.47, "dimensions_of_bonding": 3, "is_polar": false, "nearest_neighbours_Å": {"La–S": 2.95, "La–Sb": 3.07}, "neighbours": {"La1": "4 S at 3.01 Å and 2 Sb at 3.07 Å", "La2": "4 S (2 at 2.95 and 2 at 3.08 Å) and 2 Sb at 3.16 Å [LaS₄, with angles of 93, 94 and 172°]", "Sb": "6 La (2 at 3.07 and 4 at 3.16 Å) [octahedron, angles 86 to 94°]", "S": "6 La (2 at 2.95, 2 at 3.01 and 2 at 3.08 Å) [SLa₆ octahedron, angles 87 to 94°]"}, "lowest_mixture_of_other_formulas": [{"formula": "LaS", "space_group": "Fm-3m", "share_of_atoms": 0.667, "formation_energy_eV_per_atom": -2.466, "structure_is_from": "the Materials Project"}, {"formula": "LaSb", "space_group": "Fm-3m", "share_of_atoms": 0.333, "formation_energy_eV_per_atom": -1.52, "structure_is_from": "the Materials Project"}], "energy_above_that_mixture_meV_per_atom": 57}, "notes_on_the_results": {"notes": ["Through its 4 S, La1 shares edges with 4 La, and corners with 12 La (La–S–La 93 to 179°). Through its 4 S, La2 shares edges with 5 La, and corners with 10 La (La–S–La 93 to 179°). That count leaves out Sb.", "No lower state came from starting with parallel spins."], "on_the_method": {"known_error": "On compounds with a large volume per atom in our tests, it missed measured formation enthalpies by 0.06 eV per atom and volumes by 1.7% on average. Its competing phases and elements may have used any of our builds. Put on one zero, their energies agreed within 0.13 meV per atom in nine of ten, but about one magnetic run in fifty ended in another state."}}, "run_times": {"relaxation_and_ground_state": ["The learned potential PET-MAD, first guess at the structure, which DFT may not use (6 atoms): 12 s on 4 vCPUs (AMD EPYC).", "r²SCAN+rVV10 single point, 5 runs (6 atoms): from 7 s (192 k-points, light settings) to 18 s (540 k-points) on 4 vCPUs (AMD EPYC), summing to 57 s.", "r²SCAN+rVV10 relaxation (6 atoms, 240 k-points, 4 steps): 7 s on 16 vCPUs (AMD EPYC).", "r²SCAN+rVV10 single point with band energies (6 atoms, 243 k-points, bands at 220 k-points): 9 s on 16 vCPUs (AMD EPYC).", "r²SCAN+rVV10 single point with density of states (6 atoms, 135 k-points, 1,080-point k-mesh for the density of states): 9 s on 16 vCPUs (AMD EPYC).", "r²SCAN+rVV10+SOC single point with density of states (6 atoms, 135 k-points, 1,080-point k-mesh for the density of states): 22 s on 16 vCPUs (AMD EPYC).", "Together these used 17 vCPU-minutes."]}}